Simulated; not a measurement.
{"formula": "BeTe", "space_group": "F-43m", "property": "barrier to an ion's migration", "of": {"ion": "Be", "charge": 2, "mechanism": "vacancy", "path": "the easiest"}, "method": {"name": "r²SCAN in a supercell, on paths from nudged elastic bands in the learned potential PET-MAD", "program": "The DFT code, with UPET 0.3.1 and ASE 3.30 for the paths", "known_error": "For doubly charged ions in crystals without moments we have compared only four barriers with measurements, which plain r²SCAN missed by 0.1 to 0.3 eV, three of them too low."}, "notes": ["The barrier is the least energy, above the lowest form of one isolated vacancy, at which the hops that were found join into an endless path. The energy to make the vacancy, its binding to other defects, and zero-point motion are left out.", "The potential's own values and the size corrections come from structures that the learned potential PET-MAD relaxed and DFT didn't. The potential was trained on r²SCAN, and has no notion of charge.", "Each energy has its own size correction, for the strain between the defect and its periodic copies, which the potential finds in a cell of 324 atoms. By a sum over point charges, the charge's interaction with its copies makes the barrier too high by about 0.8 eV divided by the static permittivity, which wasn't calculated.", "The search follows a limited number of forms and hops, and can miss a lower path.", "Fixed settings of the search for hops, unless a run says otherwise: BFGS relaxes the defect's forms to 0.015 eV/Å or for 150 steps, whichever comes first. A band starts with 5 to 9 images between its ends, and has springs of 1 eV/Å² and the improved tangent. FIRE moves it to 0.3 eV/Å or for 25 steps, and then, with its top image climbing and looser limits for the others, to 0.04 eV/Å or for 80 steps. A band that passes a resting place is split there. A top image that hasn't settled is then moved on its own, by BFGS. A hop is given up if its ends relax to other places, if over 0.12 eV/Å is left on its top image, or if an atom jumps over 2.2 Å between images. In a larger cell BFGS relaxes each form and saddle to 0.01 eV/Å or for 110 steps, with a saddle kept from moving along its band. Any band still running 120 minutes into the search is stopped, and so is any relaxation at 180 minutes.", "Fixed settings of DFT's correction of a hop: it takes up to 10 quasi-Newton steps, which start from the potential's force constants and move no atom over 0.2 Å. They end once the next is predicted to change the energy by under 0.02 eV, or 0.06 after the last that is allowed, and that change is added. A saddle whose first forces reach 0.15 eV/Å (rms) is also tested by a step off it, if any step is left.", "The values leave out spin–orbit coupling.", "The remaining notes are on the crystal's structure and ground state.", "The gap in r²SCAN is typically 20 to 30% too narrow, by our tests.", "With spin–orbit coupling a gap in r²SCAN is usually too narrow, so it needn't be nearer the real one than the gap without."], "values": {"barrier_eV": 1.67, "path_crosses_the_crystal": "in all three directions", "hops_calculated_in_DFT": [{"between": "two Be sites", "length_Å": 4.0, "direction": "along ⟨110⟩", "saddle_above_the_lowest_form_eV": 1.67}], "neighbours_of_the_moving_ion": {"at_the_limiting_saddle": "1 Te at 2.30 Å, 4 more Te at 2.81 Å and 2 Be at 3.12 Å", "nearest_other_atom_there": "Te at 3.69 Å", "nearest_Te_there_had_they_not_moved": "2.05 Å", "nearest_Te_when_it_is_on_its_lattice_site": "4 at 2.45 Å"}, "size_correction_in_the_barrier_eV": 0.0, "by_the_learned_potential_alone": {"barrier_eV": 1.59, "energies_along_the_limiting_hop_without_size_correction_eV": [0.0, 0.34, 0.95, 1.39, 1.59, 1.43, 0.98, 0.33, 0.0], "limiting_hop_bows_by_Å": 0.7}}, "structure": {"cell": {"a": 5.658}, "sites": [["Be", "4a", 0, 0, 0], ["Te", "4c", 0.25, 0.25, 0.25]], "relaxed_in": "r²SCAN", "starting_structure": "a calculated one from the Materials Project"}, "ground_state": {"method": "r²SCAN", "program": "dft", "energy_above_hull_meV_per_atom": 0, "magnetic_order": "none"}, "notes_on_the_results": {"notes": ["The supercell has 54 atoms and repeats every 12.0 Å, with the crystal's lattice held. The vacancy is made by removing Be²⁺, against a uniform background charge, so no polaron goes with it.", "On the potential's vacancy and saddle, r²SCAN found forces of 0.11 eV/Å (rms). Relaxing them in r²SCAN moved atoms by up to 0.07 Å. That took 1 step for the vacancy and 1 step for the saddle.", "In the supercell the potential has 1.59 eV for the saddle that limits its own easiest path, and on the same structures, with no atom moved, a second potential, PET-OMat, has 1.45 eV."]}, "run_times": {"this_property": ["The learned potential PET-MAD, relaxations and nudged elastic bands for a vacancy's hops (53 atoms, at least 2 paths, minima and saddles relaxed again with 323 atoms): 2.0 min on 16 vCPUs (Intel Xeon).", "The learned potential PET-MAD, finite-difference Hessian to precondition DFT's steps, 2 runs (53 atoms): 31 to 32 s each on 4 vCPUs (Intel Xeon).", "r²SCAN single point, 4 runs (53 atoms, 1 k-point, charged cell): 10 to 34 s each on 4 vCPUs, summing to 66 s.", "Together these used 41 vCPU-minutes."]}}